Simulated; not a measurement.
{"formula": "CsHSi2O5", "space_group": "Pnma", "property": "surface energy and band edges", "of": {"face": "(0 1 1)", "termination": "half a plane of H, with O at 0.40 Å beneath it as cut"}, "method": {"name": "r²SCAN on a slab, with HSE06 for the band edges that are marked so", "program": "dft", "known_error": "In our tests on ten faces, ionisation energies were on average 0.4 eV off in HSE06 and 0.8 in r²SCAN, and up to 1.1 and 1.7 too low (MgO), and seven faces' affinities 0.3 and 0.4 eV off on average, and up to 0.9 and 1.2; the surface energy is untested."}, "notes": ["The band edges are the crystal's own, and leave out the face's states in the gap.", "The cut leaves half of one plane on each side, and a face that ends in a whole plane can have very different values.", "The cut breaks 15.4 Cs–O (3.07 to 3.34 Å) and 2.6 H–O (1.20 Å) bonds per nm², for the two new faces together.", "The slab is bare and stoichiometric. A learned potential (PET-OMat) chose its cut and starting positions, from which r²SCAN relaxed it, with its middle held. A reconstruction may have been missed.", "The remaining notes are on the crystal's structure and ground state.", "The gap in r²SCAN is typically 20 to 30% too narrow, by our tests."], "caution": "Some of these results are doubtful; see the notes after them.", "structure": {"cell": {"a": 4.984, "b": 8.84, "c": 12.866}, "sites": [["Cs", "4c", 0.0721, 0.25, 0.4436], ["H", "4a", 0, 0, 0], ["Si", "8d", 0.027, 0.5701, 0.1818], ["O", "4c", 0.4508, 0.25, 0.6556], ["O", "8d", 0.1036, 0.027, 0.0822], ["O", "8d", 0.221, 0.532, 0.2808]], "relaxed_in": "r²SCAN", "starting_structure": "a calculated one from the Materials Project", "slab": {"atoms": 108, "thickness_A": 21.9, "surface_cell": {"a": 4.98, "b": 15.61, "gamma": 90.0}}}, "values": {"surface_energy_J_per_m2": 0.34, "ionisation_energy_eV": 6.35, "electron_affinity_eV": 0.82, "ionisation_energy_hse06_eV": 7.18, "electron_affinity_hse06_eV": 0.58, "gap_at_face_eV": 4.14, "filled_surface_states_above_valence_top_eV": 1.21, "empty_surface_states_below_conduction_bottom_eV": 0.18, "tensile_surface_stress_averaged_over_directions_N_per_m": 0.3, "outer_atoms_move_out_from_slab_middle_A": {"H": 0.22}}, "ground_state": {"method": "r²SCAN", "program": "dft", "energy_above_hull_meV_per_atom": 0, "magnetic_order": "none"}, "notes_on_the_results": {"notes": ["Relaxing moves H atoms by up to 1.7 Å, so the values are of a face that has rearranged, and may no longer end as it was cut.", "The lowest of the face's empty states lies only 1.00 eV under the vacuum level, and so may reach well outside the face."]}, "run_times": {"this_property": ["The learned potential PET-OMat, first guess at the structure, which DFT may not use (36 atoms): 18 s on 4 vCPUs (AMD EPYC).", "The learned potential PET-OMat, screening and relaxations of candidate slabs, 4 runs: from 2.3 min (at most 128 atoms, 1 face) to 22 min (at most 128 atoms, 12 faces) on 16 vCPUs, summing to 35 min.", "r²SCAN relaxation in a fixed cell, 6 runs (8 k-points, cell with vacuum): from 23 s (36 atoms, 6 steps) to 2.3 min (108 atoms, 11 steps) on 16 vCPUs (AMD EPYC), summing to 8.1 min.", "r²SCAN single point, 8 runs (cell with vacuum): from 16 s (72 atoms, 3 k-points) to 61 s (108 atoms, 10 k-points) on 16 vCPUs (AMD EPYC), summing to 4.5 min.", "r²SCAN single point, 4 runs (36 atoms): from 20 s (40 k-points) to 35 s (6 k-points, cell with vacuum) on 4 vCPUs (AMD EPYC), summing to 1.7 min.", "r²SCAN single point with band energies, 3 runs (cell with vacuum): from 56 s (72 atoms, 15 k-points, bands at 22 k-points) to 2.6 min (108 atoms, 10 k-points, bands at 18 k-points) on 16 vCPUs (AMD EPYC), summing to 5.8 min.", "r²SCAN single point with band energies, 2 runs (36 atoms, bands at 1 k-point): 17 s (18 k-points) and 18 s (20 k-points) on 4 vCPUs (AMD EPYC).", "HSE06 single point with band energies (36 atoms, 18 k-points, bands at 2 k-points): 25 s on 32 vCPUs (AMD EPYC).", "HSE06 single point, 3 runs (cell with vacuum): from 45 s (36 atoms, 6 k-points) to 90 s (72 atoms, 3 k-points) on 16 vCPUs (AMD EPYC), summing to 3.7 min.", "Together these used 16 vCPU-hours.", "These runs were for 3 cuts of its faces together."]}}